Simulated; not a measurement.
{"formula": "MnAlCrO4", "space_group": "Imma", "property": "refractive index and optical absorption", "method": {"name": "r²SCAN+U by independent particles, moved to HSE06's gap, without excitons, local fields, phonons or spin–orbit coupling", "program": "dft", "known_error": "We have no test on magnets, and in our tests on 54 other crystals with direct gaps over 1.2 eV, it missed the refractive index measured below the gap by 3% on average."}, "notes": ["In a magnet one shift for all transitions is crude, and those within an ion's own shell, which colour many such crystals, are missing.", "The onsets share the error of HSE06's gap. In our tests on 44 magnetic insulators of 3d metals, HSE06 missed the measured gap, mostly an edge of absorption, by 0.7 eV on average, and was usually too wide.", "The remaining notes are on the crystal's structure and ground state.", "A non-collinear magnetic order, of which none was calculated, may be lower.", "In our tests on oxides, the gap in r²SCAN with a U missed measured ones by 0.5 eV on average, and was about as often too wide as too narrow.", "r²SCAN+U can choose the wrong magnetic order, or give one to a crystal that really has none."], "caution": "The crystal's structure or ground state is in some doubt; see the notes after the results.", "structure": {"cell": {"a": 5.796, "b": 5.972, "c": 8.33}, "sites": [["Mn", "4e", 0, 0.25, 0.6295], ["Al", "4c", 0.25, 0.25, 0.25], ["Cr", "4a", 0, 0, 0], ["O", "8h", 0, 0.0374, 0.2394], ["O", "8i", 0.2263, 0.25, 0.0211]], "relaxed_in": "r²SCAN+U (U = 1.7 eV on Mn and 1 eV on Cr)", "starting_structure": "a guess, made by putting other elements into another crystal's structure, and relaxing or resizing it with learned potentials"}, "values": {"refractive_index_at_long_wavelengths": 1.96, "electronic_permittivity": 3.84, "refractive_index_at_589_nm": 2.0, "refractive_index_at_589_nm_by_polarisation": {"along a": 1.98, "along b": 2.02, "along c": 2.0}, "birefringence_at_long_wavelengths": 0.042, "birefringence_at_589_nm": 0.046, "abbe_number": 33, "onset_of_direct_absorption_at_1_per_μm_eV": 4.47, "onset_above_band_gap_eV": 0.69, "onset_of_direct_absorption_at_10_per_μm_eV": 5.13, "direct_absorption_at_589_nm_per_μm": 0, "efficiency_of_an_ideal_solar_cell_0.5_μm_thick_by_direct_absorption_percent": 0.0}, "ground_state": {"method": "r²SCAN+U", "program": "dft", "energy_above_hull_meV_per_atom": 0, "magnetic_order": "ferrimagnetic", "kind_of_order_is_decided_in_this_method": false}, "notes_on_the_results": {"notes": ["Every transition is moved up by 0.95 eV, which makes the least direct gap 4.12 eV, as in HSE06. The band gap in HSE06 is 3.78 eV, and without a phonon or the flip of a spin nothing is absorbed between the two.", "The transition across r²SCAN+U's least direct gap, at Γ, is weak: its Kane energy 2|p|²/m is 0.14 eV, as a mean over polarisations (0.43 along a, 0.00 along b and 0.00 along c). The first transition at that point whose mean Kane energy is 1 eV or more lies 2.63 eV higher.", "Direct absorption that is under 1 per μm, but can still matter in a thick piece, begins at the least direct gap of 4.12 eV.", "Some polarisation reaches 1 per μm at 4.45 eV, and at 4.66 eV all of them do, a spread of 0.21 eV. By axis, it is first reached at 4.45 eV along a, 4.50 eV along b and 4.66 eV along c.", "Up to 11 eV, the mean ε₂, smoothed, has peaks of 5.4 at 7.0 eV and 4.6 at 8.8 eV.", "The remaining notes are on the crystal's structure and ground state.", "The magnetic order is undecided, since the lowest states are too close to rank with confidence.", "The gap depends on the order: in r²SCAN+U and on the same k-points, another state, with opposed spins and no net moment, has a gap that is 0.34 eV wider."]}, "run_times": {"this_property": ["HSE06 single point with band energies (14 atoms, 48 k-points, bands at 3 k-points, spin-polarised): 33 s on 16 vCPUs (AMD EPYC).", "r²SCAN+U single point with independent-particle optics, 2 runs (14 atoms, 300 k-points, spin-polarised): 30 s (1 k-point for the optics, 41 empty bands) and 3.2 min (56 empty bands) on 16 vCPUs (AMD EPYC).", "Together these used 68 vCPU-minutes."]}}